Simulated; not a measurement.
{"formula": "SrMg(CO3)2", "space_group": "R-3", "property": "relaxed structure and formation energy", "method": {"name": "r²SCAN", "program": "dft", "known_error": "On oxides and halides in our tests, it missed measured formation enthalpies by 0.07 eV per atom and volumes by 1% on average. Its competing phases and elements may have used one too. Put on one zero, their energies agreed within 0.13 meV per atom in nine of ten, but about one magnetic run in fifty ended in another state."}, "notes": ["A learned potential took the relaxation's first steps, and DFT finished it. No distortion of lower symmetry was looked for, except any that an order of spins or orbitals brings, so the crystal may be unstable against one.", "The hull is built from a list of measured and predicted phases of these elements, in the same method. Most of those were relaxed by a learned potential and then loosely by DFT, which in a few left the potential's cell as it was.", "Our list of phases has no other structure of this formula, so none was compared.", "The gap in r²SCAN is typically 20 to 30% too narrow, by our tests."], "values": {"formation_energy_eV_per_atom": -2.327, "energy_above_hull_meV_per_atom": 10, "cohesive_energy_eV_per_atom": 5.91, "band_gap_eV": 5.73, "gap_is_direct": false, "least_direct_gap_eV": 5.93, "density_g_per_cm3": 3.36, "volume_Å3_per_atom": 11.46, "magnetic_order": "none", "dimensions_of_bonding": 3, "is_polar": false, "nearest_neighbours_Å": {"C–O": 1.28, "Mg–O": 2.07, "Sr–O": 2.56}, "neighbours": {"Sr": "6 O at 2.56 Å [SrO₆ octahedron; 6 more O at 3.25 Å]", "Mg": "6 O at 2.07 Å [MgO₆ octahedron]", "C": "3 O at 1.28 Å", "O": "1 C at 1.28 Å, 1 Mg at 2.07 Å and 1 Sr at 2.56 Å"}, "shortest_distances_of_other_pairs_Å": {"Sr–Mg": 3.95}, "lowest_mixture_of_other_formulas": [{"formula": "MgCO3", "space_group": "R-3c", "share_of_atoms": 0.5, "formation_energy_eV_per_atom": -2.211, "structure_is_from": "the Materials Project"}, {"formula": "SrCO3", "space_group": "Pnma", "share_of_atoms": 0.5, "formation_energy_eV_per_atom": -2.464, "structure_is_from": "the Materials Project"}], "energy_above_that_mixture_meV_per_atom": 10}, "structure": {"cell": {"a": 4.912, "c": 16.458}, "sites": [["Sr", "3a", 0, 0, 0], ["Mg", "3b", 0, 0, 0.5], ["C", "6c", 0, 0, 0.2397], ["O", "18f", 0.0469, 0.4406, 0.908]], "relaxed_in": "r²SCAN", "before_relaxation": {"source": "a calculated one, made by putting other elements into a structure from the Materials Project or the Crystallography Open Database and relaxing it with the learned potential PET-OMat", "space_group": "R-3", "cell": {"a": 4.961, "c": 16.783}, "sites": [["Sr", "3a", 0, 0, 0], ["Mg", "3b", 0, 0, 0.5], ["C", "6c", 0, 0, 0.2392], ["O", "18f", 0.0485, 0.437, 0.9075]]}}, "notes_on_the_results": {"notes": ["Through its 6 O, Sr shares corners with 6 Mg and 6 C. Through its 6 O, Mg shares corners with 6 Sr and 6 C. Through its 3 O, C shares corners with 3 Sr and 3 Mg.", "The formation energy is relative to fcc Sr (ferromagnetic in r²SCAN, unlike the real metal; the moments lower that metal by about 8 meV per Sr atom), hcp Mg, graphite and O₂ molecules.", "No moments survive from a start with parallel spins.", "The band gap is indirect, from the zone-boundary point k = (0, 0.5, 1) to the zone-boundary point k = (0, 0, 1.5). The least direct gap lies at the zone-boundary point k = (0, 0, 1.5). Here k is in the reciprocal axes of the conventional cell."]}, "run_times": {"relaxation_and_ground_state": ["The learned potential PET-MAD, first guess at the structure, which DFT may not use (10 atoms): 10 s on 4 vCPUs (Intel Xeon).", "r²SCAN single point, 2 runs (10 atoms): 8 s (432 k-points) and 9 s (81 k-points, spin-polarised) on 4 vCPUs (AMD EPYC).", "r²SCAN relaxation (10 atoms, 81 k-points, 5 steps): 6 s on 4 vCPUs (AMD EPYC).", "r²SCAN single point with band energies, 3 runs (10 atoms, 81 k-points): from 5 s (bands at 38 k-points) to 17 s (bands at 139 k-points) on 4 vCPUs (AMD EPYC), summing to 32 s.", "Together these used 4.3 vCPU-minutes."]}}